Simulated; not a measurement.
{"material": "amorphous Ga₀.₆Ta₀.₄O₁.₉ on 4H-SiC", "family": "amorphous insulators on GaN and silicon carbide", "design": {"channel": "4H-SiC", "host": "Ga", "guest": "Ta", "share": 0.4, "nitrogen": 0}, "what": "one periodic stack of amorphous Ga₀.₆Ta₀.₄O₁.₉ and 4H-SiC(0001), with two interfaces", "formula": "Ga22Ta14C120H24O80Si120", "method": "Quenched from the melt with the learned potential PET-MAD, and partly relaxed in r²SCAN with the channel's inner planes held. The barriers use this stack's line-up, HSE06 edges for the channel, and dielectric-dependent PBE0 edges for the vibrating glass. The channel is two mirrored halves, whose backs are capped with hydrogen and face each other across a gap.", "check_against_measurements": {"summary": "Barriers for holes were compared with 18 photoemission values from three groups, mostly of simple oxides on GaN. A change of insulator within one group's values was 0.63 eV off, against 1.03 eV for predicting no change, but among the metal oxides alone it was hardly better than predicting no change. Barriers for electrons failed the same check (1.6 eV off, no better than no change), and oxynitrides, the interface's own dipole and the other properties are unchecked.", "properties": {"barrier for holes": {"bar": "missed, with an error in a change of 0.63 eV, where 0.5 was allowed and predicting no change gives 1.03", "least_change_taken_as_resolved": "0.65 eV"}}, "failed": {"barrier for electrons": "an error in a change of 1.63 eV, against a bar of 0.50 and 1.60 for predicting no change"}}, "known_limit": "Against 12 measured cases on GaN and SiC, ten of this method's conduction edges were within about 0.8 eV, as often high as low. MgO's was about 3 eV too low, and that of an oxide of Al and Ti 1.5 eV too high. So a change in the barrier for electrons between insulators was no better than predicting none.", "caveats": ["By our own rule, a cell is partly crystallised if its cations' strongest Bragg peak is over half a perfect crystal's. Glassy ones have 0.15 to 0.4 of it, and some lie between.", "The hybrid's gaps of these glasses can miss those of real films by about 2 eV either way. Silica's is 9.9 eV against a measured 8.9 (Afanas'ev and Stesmans, 2000), and MgO's barriers on GaN are 2.3 eV for holes and 0.1 for electrons, against a measured 1.2 and 2.8 (Supardan and colleagues, 2019)."], "quench_ps": 14.1, "partly_crystallised": false, "strongest_bragg_peak_of_the_cations": 0.246, "barriers_ev": {"electrons": 0.653, "holes": 2.102}, "r2scan_gap_at_one_k_point_ev": 2.745, "largest_force_left_ev_angstrom": 0.084, "structure_from_learned_potential": {"lattice_angstrom": [[9.228, 5.328, 0.0], [-9.228, 5.328, 0.0], [0.0, 0.0, 45.525]], "sites_fractional": [["Si", 0.0018, 0.5039, 0.603], ["Si", 0.1677, 0.8376, 0.6023], ["Si", 0.0003, 0.0036, 0.6018], ["Si", 0.1664, 0.3382, 0.6035], ["Si", 0.3342, 0.6726, 0.6031], ["Si", 0.3303, 0.1675, 0.6012], ["Si", 0.5026, 0.5042, 0.6036], ["Si", 0.6648, 0.8353, 0.6015], ["Si", 0.4977, 0.0035, 0.6006], ["Si", 0.6644, 0.3373, 0.6002], ["Si", 0.8311, 0.6681, 0.6021], ["Si", 0.8322, 0.1715, 0.6027], ["C", 0.1679, 0.6708, 0.5888], ["C", 0.3312, 0.0021, 0.5873], ["C", 0.165, 0.1701, 0.5884], ["C", 0.3353, 0.505, 0.5899], ["C", 0.4996, 0.8363, 0.5881], ["C", 0.4971, 0.3361, 0.5883], ["C", 0.6664, 0.6691, 0.5879], ["C", 0.8332, 0.0033, 0.589], ["C", 0.6661, 0.1705, 0.5876], ["C", 0.8338, 0.5035, 0.5886], ["C", 0.9992, 0.835, 0.5889], ["C", 0.9998, 0.3365, 0.5888], ["Si", 0.1671, 0.6674, 0.5471], ["Si", 0.3328, 0.0002, 0.5463], ["Si", 0.1661, 0.1673, 0.5468], ["Si", 0.3338, 0.5011, 0.5476], ["Si", 0.4997, 0.8333, 0.5467], ["Si", 0.4991, 0.3339, 0.5467], ["Si", 0.6664, 0.6668, 0.5467], ["Si", 0.8334, 0.0007, 0.547], ["Si", 0.6668, 0.1673, 0.5464], ["Si", 0.8337, 0.5008, 0.5468], ["Si", 0.9997, 0.8334, 0.5469], ["Si", 1.0, 0.3338, 0.5472], ["C", 0.1667, 0.5, 0.5329], ["C", 0.3333, 0.8333, 0.5329], ["C", 0.1667, 1.0, 0.5329], ["C", 0.3333, 0.3333, 0.5329], ["C", 0.5, 0.6667, 0.5329], ["C", 0.5, 0.1667, 0.5329], ["C", 0.6667, 0.5, 0.5329], ["C", 0.8333, 0.8333, 0.5329], ["C", 0.6667, 1.0, 0.5329], ["C", 0.8333, 0.3333, 0.5329], ["C", 0.0, 0.6667, 0.5329], ["C", 0.0, 0.1667, 0.5329], ["Si", 0.1667, 0.5, 0.4913], ["Si", 0.3333, 0.8333, 0.4913], ["Si", 0.1667, 1.0, 0.4913], ["Si", 0.3333, 0.3333, 0.4913], ["Si", 0.5, 0.6667, 0.4913], ["Si", 0.5, 0.1667, 0.4913], ["Si", 0.6667, 0.5, 0.4913], ["Si", 0.8333, 0.8333, 0.4913], ["Si", 0.6667, 1.0, 0.4913], ["Si", 0.8333, 0.3333, 0.4913], ["Si", 0.0, 0.6667, 0.4913], ["Si", 0.0, 0.1667, 0.4913], ["C", 0.1667, 0.6667, 0.4775], ["C", 0.3333, 0.0, 0.4775], ["C", 0.1667, 0.1667, 0.4775], ["C", 0.3333, 0.5, 0.4775], ["C", 0.5, 0.8333, 0.4775], ["C", 0.5, 0.3333, 0.4775], ["C", 0.6667, 0.6667, 0.4775], ["C", 0.8333, 0.0, 0.4775], ["C", 0.6667, 0.1667, 0.4775], ["C", 0.8333, 0.5, 0.4775], ["C", 0.0, 0.8333, 0.4775], ["C", 0.0, 0.3333, 0.4775], ["Si", 0.1667, 0.6667, 0.436], ["Si", 0.3333, 0.0, 0.436], ["Si", 0.1667, 0.1667, 0.436], ["Si", 0.3333, 0.5, 0.436], ["Si", 0.5, 0.8333, 0.436], ["Si", 0.5, 0.3333, 0.436], ["Si", 0.6667, 0.6667, 0.436], ["Si", 0.8333, 0.0, 0.436], ["Si", 0.6667, 0.1667, 0.436], ["Si", 0.8333, 0.5, 0.436], ["Si", 0.0, 0.8333, 0.436], ["Si", 0.0, 0.3333, 0.436], ["C", 1.0, 0.5, 0.4223], ["C", 0.1667, 0.8333, 0.4223], ["C", 0.0, 0.0, 0.4223], ["C", 0.1667, 0.3333, 0.4223], ["C", 0.3333, 0.6667, 0.4223], ["C", 0.3333, 0.1667, 0.4223], ["C", 0.5, 0.5, 0.4223], ["C", 0.6667, 0.8333, 0.4223], ["C", 0.5, 1.0, 0.4223], ["C", 0.6667, 0.3333, 0.4223], ["C", 0.8333, 0.6667, 0.4223], ["C", 0.8333, 0.1667, 0.4223], ["Si", 1.0, 0.5, 0.3807], ["Si", 0.1667, 0.8333, 0.3807], ["Si", 0.0, 0.0, 0.3807], ["Si", 0.1667, 0.3333, 0.3807], ["Si", 0.3333, 0.6667, 0.3807], ["Si", 0.3333, 0.1667, 0.3807], ["Si", 0.5, 0.5, 0.3807], ["Si", 0.6667, 0.8333, 0.3807], ["Si", 0.5, 1.0, 0.3807], ["Si", 0.6667, 0.3333, 0.3807], ["Si", 0.8333, 0.6667, 0.3807], ["Si", 0.8333, 0.1667, 0.3807], ["C", 0.1667, 0.6667, 0.3669], ["C", 0.3333, 0.0, 0.3669], ["C", 0.1667, 0.1667, 0.3669], ["C", 0.3333, 0.5, 0.3669], ["C", 0.5, 0.8333, 0.3669], ["C", 0.5, 0.3333, 0.3669], ["C", 0.6667, 0.6667, 0.3669], ["C", 0.8333, 0.0, 0.3669], ["C", 0.6667, 0.1667, 0.3669], ["C", 0.8333, 0.5, 0.3669], ["C", 0.0, 0.8333, 0.3669], ["C", 0.0, 0.3333, 0.3669], ["H", 0.1667, 0.6667, 0.3434], ["H", 0.3333, 0.0, 0.3434], ["H", 0.1667, 0.1667, 0.3434], ["H", 0.3333, 0.5, 0.3434], ["H", 0.5, 0.8333, 0.3434], ["H", 0.5, 0.3333, 0.3434], ["H", 0.6667, 0.6667, 0.3434], ["H", 0.8333, 0.0, 0.3434], ["H", 0.6667, 0.1667, 0.3434], ["H", 0.8333, 0.5, 0.3434], ["H", 0.0, 0.8333, 0.3434], ["H", 0.0, 0.3333, 0.3434], ["Si", 0.0063, 0.5001, 0.9998], ["Si", 0.1652, 0.832, 0.0009], ["Si", 0.0022, 0.9996, 0.9999], ["Si", 0.1683, 0.3311, 0.0009], ["Si", 0.3339, 0.6707, 0.9979], ["Si", 0.3315, 0.1658, 0.9982], ["Si", 0.5046, 0.5041, 0.9984], ["Si", 0.6664, 0.8321, 0.0007], ["Si", 0.4989, 0.9975, 0.9996], ["Si", 0.6674, 0.3324, 0.9997], ["Si", 0.833, 0.6676, 0.0014], ["Si", 0.8312, 0.1675, 0.0], ["C", 0.1683, 0.6669, 0.0139], ["C", 0.3328, 0.9999, 0.0132], ["C", 0.1671, 0.1655, 0.0142], ["C", 0.3356, 0.5024, 0.012], ["C", 0.4996, 0.8321, 0.0137], ["C", 0.5005, 0.3344, 0.0122], ["C", 0.667, 0.6662, 0.0147], ["C", 0.8345, 0.0008, 0.013], ["C", 0.665, 0.1658, 0.0139], ["C", 0.8365, 0.4998, 0.0128], ["C", 0.9998, 0.8335, 0.0146], ["C", 0.0012, 0.3328, 0.0141], ["Si", 0.1672, 0.6666, 0.0552], ["Si", 0.3333, 0.0003, 0.0548], ["Si", 0.1667, 0.1662, 0.0553], ["Si", 0.3342, 0.501, 0.0545], ["Si", 0.4994, 0.8328, 0.0551], ["Si", 0.4998, 0.3335, 0.0545], ["Si", 0.6663, 0.6663, 0.0556], ["Si", 0.8337, 0.0003, 0.055], ["Si", 0.6661, 0.1664, 0.0552], ["Si", 0.834, 0.4998, 0.055], ["Si", 0.0001, 0.8337, 0.0556], ["Si", 0.0001, 0.3333, 0.0554], ["C", 0.1667, 0.5, 0.069], ["C", 0.3333, 0.8333, 0.069], ["C", 0.1667, 1.0, 0.069], ["C", 0.3333, 0.3333, 0.069], ["C", 0.5, 0.6667, 0.069], ["C", 0.5, 0.1667, 0.069], ["C", 0.6667, 0.5, 0.069], ["C", 0.8333, 0.8333, 0.069], ["C", 0.6667, 1.0, 0.069], ["C", 0.8333, 0.3333, 0.069], ["C", 0.0, 0.6667, 0.069], ["C", 0.0, 0.1667, 0.069], ["Si", 0.1667, 0.5, 0.1106], ["Si", 0.3333, 0.8333, 0.1106], ["Si", 0.1667, 1.0, 0.1106], ["Si", 0.3333, 0.3333, 0.1106], ["Si", 0.5, 0.6667, 0.1106], ["Si", 0.5, 0.1667, 0.1106], ["Si", 0.6667, 0.5, 0.1106], ["Si", 0.8333, 0.8333, 0.1106], ["Si", 0.6667, 1.0, 0.1106], ["Si", 0.8333, 0.3333, 0.1106], ["Si", 0.0, 0.6667, 0.1106], ["Si", 0.0, 0.1667, 0.1106], ["C", 0.1667, 0.6667, 0.1245], ["C", 0.3333, 0.0, 0.1245], ["C", 0.1667, 0.1667, 0.1245], ["C", 0.3333, 0.5, 0.1245], ["C", 0.5, 0.8333, 0.1245], ["C", 0.5, 0.3333, 0.1245], ["C", 0.6667, 0.6667, 0.1245], ["C", 0.8333, 0.0, 0.1245], ["C", 0.6667, 0.1667, 0.1245], ["C", 0.8333, 0.5, 0.1245], ["C", 0.0, 0.8333, 0.1245], ["C", 0.0, 0.3333, 0.1245], ["Si", 0.1667, 0.6667, 0.1659], ["Si", 0.3333, 0.0, 0.1659], ["Si", 0.1667, 0.1667, 0.1659], ["Si", 0.3333, 0.5, 0.1659], ["Si", 0.5, 0.8333, 0.1659], ["Si", 0.5, 0.3333, 0.1659], ["Si", 0.6667, 0.6667, 0.1659], ["Si", 0.8333, 0.0, 0.1659], ["Si", 0.6667, 0.1667, 0.1659], ["Si", 0.8333, 0.5, 0.1659], ["Si", 0.0, 0.8333, 0.1659], ["Si", 0.0, 0.3333, 0.1659], ["C", 1.0, 0.5, 0.1796], ["C", 0.1667, 0.8333, 0.1796], ["C", 0.0, 0.0, 0.1796], ["C", 0.1667, 0.3333, 0.1796], ["C", 0.3333, 0.6667, 0.1796], ["C", 0.3333, 0.1667, 0.1796], ["C", 0.5, 0.5, 0.1796], ["C", 0.6667, 0.8333, 0.1796], ["C", 0.5, 1.0, 0.1796], ["C", 0.6667, 0.3333, 0.1796], ["C", 0.8333, 0.6667, 0.1796], ["C", 0.8333, 0.1667, 0.1796], ["Si", 1.0, 0.5, 0.2212], ["Si", 0.1667, 0.8333, 0.2212], ["Si", 0.0, 0.0, 0.2212], ["Si", 0.1667, 0.3333, 0.2212], ["Si", 0.3333, 0.6667, 0.2212], ["Si", 0.3333, 0.1667, 0.2212], ["Si", 0.5, 0.5, 0.2212], ["Si", 0.6667, 0.8333, 0.2212], ["Si", 0.5, 1.0, 0.2212], ["Si", 0.6667, 0.3333, 0.2212], ["Si", 0.8333, 0.6667, 0.2212], ["Si", 0.8333, 0.1667, 0.2212], ["C", 0.1667, 0.6667, 0.2351], ["C", 0.3333, 0.0, 0.2351], ["C", 0.1667, 0.1667, 0.2351], ["C", 0.3333, 0.5, 0.2351], ["C", 0.5, 0.8333, 0.2351], ["C", 0.5, 0.3333, 0.2351], ["C", 0.6667, 0.6667, 0.2351], ["C", 0.8333, 0.0, 0.2351], ["C", 0.6667, 0.1667, 0.2351], ["C", 0.8333, 0.5, 0.2351], ["C", 0.0, 0.8333, 0.2351], ["C", 0.0, 0.3333, 0.2351], ["H", 0.1667, 0.6667, 0.2586], ["H", 0.3333, 0.0, 0.2586], ["H", 0.1667, 0.1667, 0.2586], ["H", 0.3333, 0.5, 0.2586], ["H", 0.5, 0.8333, 0.2586], ["H", 0.5, 0.3333, 0.2586], ["H", 0.6667, 0.6667, 0.2586], ["H", 0.8333, 0.0, 0.2586], ["H", 0.6667, 0.1667, 0.2586], ["H", 0.8333, 0.5, 0.2586], ["H", 0.0, 0.8333, 0.2586], ["H", 0.0, 0.3333, 0.2586], ["Ta", 0.4597, 0.3573, 0.8871], ["O", 0.1301, 0.9872, 0.9147], ["O", 0.535, 0.5568, 0.9011], ["O", 0.5213, 0.5122, 0.6396], ["Ga", 0.8112, 0.2685, 0.7785], ["Ga", 0.4509, 0.5088, 0.7211], ["O", 0.5883, 0.8221, 0.9132], ["O", 0.3179, 0.1665, 0.963], ["Ta", 0.6262, 0.8907, 0.7634], ["O", 0.1925, 0.1981, 0.6878], ["O", 0.6623, 0.8214, 0.9652], ["O", 0.3407, 0.8691, 0.9063], ["O", 0.6777, 0.2999, 0.8005], ["O", 0.4629, 0.8743, 0.7449], ["Ga", 0.3244, 0.7348, 0.7979], ["O", 0.9395, 0.3662, 0.8585], ["O", 0.4533, 0.8481, 0.6855], ["O", 0.5772, 0.4613, 0.7009], ["O", 0.2882, 0.3936, 0.742], ["Ga", 0.175, 0.169, 0.9395], ["O", 0.1585, 0.3159, 0.9646], ["O", 0.0275, 0.4937, 0.9632], ["O", 0.3026, 0.9828, 0.6887], ["O", 0.7201, 0.0706, 0.7818], ["Ta", 0.2054, 0.1971, 0.8252], ["O", 0.2272, 0.5987, 0.7689], ["O", 0.19, 0.0456, 0.8513], ["Ga", 0.6543, 0.1696, 0.6523], ["O", 0.1228, 0.689, 0.693], ["Ga", 0.9999, 0.3103, 0.9455], ["Ta", 0.7973, 0.677, 0.8286], ["O", 0.2149, 0.5815, 0.9034], ["O", 0.3433, 0.6912, 0.6396], ["O", 0.7885, 0.0533, 0.8712], ["O", 0.4391, 0.1007, 0.7413], ["O", 0.0153, 0.9925, 0.9635], ["Ga", 0.6596, 0.4866, 0.6621], ["O", 0.214, 0.616, 0.8332], ["O", 0.0718, 0.0794, 0.797], ["O", 0.8178, 0.773, 0.9163], ["O", 0.6659, 0.8302, 0.6378], ["O", 0.6757, 0.336, 0.9635], ["Ta", 0.5462, 0.3548, 0.7932], ["Ga", 0.9861, 0.5072, 0.6768], ["Ga", 0.0091, 0.4988, 0.8295], ["O", 0.5923, 0.4251, 0.7563], ["O", 0.0143, 0.3579, 0.6923], ["Ga", 0.7478, 0.7479, 0.7244], ["O", 0.243, 0.3714, 0.8034], ["O", 0.8076, 0.4777, 0.6853], ["O", 0.7026, 0.0503, 0.722], ["O", 0.2921, 0.8842, 0.798], ["O", 0.3562, 0.1836, 0.7944], ["O", 0.6169, 0.5283, 0.8157], ["Ga", 0.8396, 0.8332, 0.6583], ["O", 0.4768, 0.7975, 0.8596], ["Ta", 0.1624, 0.4028, 0.7696], ["Ta", 0.2866, 0.7108, 0.8721], ["Ta", 0.503, 0.0164, 0.713], ["O", 0.0281, 0.1966, 0.9167], ["Ta", 0.9876, 0.8111, 0.9377], ["O", 0.0887, 0.2239, 0.8537], ["O", 0.9106, 0.5967, 0.8371], ["O", 0.8161, 0.1731, 0.6385], ["O", 0.4968, 0.9952, 0.9645], ["O", 0.328, 0.6843, 0.9619], ["O", 0.9844, 0.3964, 0.7959], ["O", 0.7563, 0.7772, 0.8567], ["O", 0.5696, 0.6829, 0.7408], ["Ta", 0.1854, 0.0446, 0.6682], ["Ga", 0.7249, 0.4521, 0.7239], ["O", 0.82, 0.6658, 0.639], ["Ta", 0.7161, 0.2962, 0.9253], ["Ga", 0.306, 0.007, 0.7703], ["Ga", 0.8699, 0.2343, 0.72], ["O", 0.654, 0.3921, 0.9008], ["O", 0.002, 0.8841, 0.6866], ["Ga", 0.9823, 0.934, 0.7708], ["O", 0.8322, 0.6794, 0.9653], ["O", 0.8311, 0.1825, 0.9644], ["Ga", 0.5048, 0.7138, 0.6667], ["O", 0.3032, 0.2881, 0.9101], ["O", 0.7983, 0.3409, 0.7405], ["O", 0.0326, 0.688, 0.9185], ["O", 0.6144, 0.184, 0.6897], ["O", 0.5265, 0.5295, 0.9625], ["O", 0.0004, 0.9936, 0.6388], ["O", 0.8589, 0.6617, 0.7304], ["Ta", 0.952, 0.2247, 0.8793], ["O", 0.1431, 0.8112, 0.9651], ["O", 0.3124, 0.1542, 0.637], ["Ta", 0.6314, 0.6836, 0.9338], ["Ga", 0.5074, 0.9297, 0.9291], ["O", 0.6572, 0.3367, 0.6367], ["Ga", 0.0468, 0.7845, 0.7157], ["Ta", 0.2525, 0.9855, 0.8841], ["O", 0.1759, 0.8528, 0.6386], ["Ga", 0.6589, 0.8602, 0.8733], ["O", 0.9055, 0.3458, 0.9135], ["O", 0.1213, 0.9168, 0.7485], ["O", 0.3633, 0.5396, 0.6877], ["O", 0.4955, 0.0117, 0.6363], ["O", 0.6253, 0.1112, 0.9132], ["O", 0.9861, 0.2529, 0.7517], ["Ga", 0.2822, 0.8066, 0.6654], ["O", 0.1646, 0.339, 0.6385], ["O", 0.8811, 0.7834, 0.7963], ["O", 0.5184, 0.7834, 0.7955], ["O", 0.8246, 0.9087, 0.7494], ["Ga", 0.1907, 0.3679, 0.6775], ["O", 0.6941, 0.7573, 0.6862], ["O", 0.3968, 0.3343, 0.8478], ["Ga", 0.1702, 0.655, 0.9386], ["O", 0.4285, 0.1528, 0.8847], ["O", 0.1873, 0.8096, 0.8624], ["O", 0.0149, 0.518, 0.638]]}, "structure_after_r2scan": {"lattice_angstrom": [[9.228, 5.328, 0.0], [-9.228, 5.328, 0.0], [0.0, 0.0, 45.525]], "sites_fractional": [["Si", 0.0022, 0.5007, 0.6023], ["Si", 0.1678, 0.8345, 0.6021], ["Si", 0.9996, 0.0003, 0.6017], ["Si", 0.1672, 0.3352, 0.6032], ["Si", 0.3343, 0.669, 0.6031], ["Si", 0.3297, 0.1641, 0.6014], ["Si", 0.5027, 0.5024, 0.6037], ["Si", 0.6657, 0.8332, 0.6018], ["Si", 0.4968, 0.9995, 0.601], ["Si", 0.6629, 0.3329, 0.6002], ["Si", 0.831, 0.6641, 0.6021], ["Si", 0.8311, 0.1693, 0.6032], ["C", 0.1684, 0.6684, 0.5886], ["C", 0.3316, 0.9998, 0.5873], ["C", 0.1647, 0.167, 0.5884], ["C", 0.3354, 0.5024, 0.5897], ["C", 0.4999, 0.8336, 0.5883], ["C", 0.4965, 0.3338, 0.5885], ["C", 0.6669, 0.6671, 0.5881], ["C", 0.8331, 0.0017, 0.5893], ["C", 0.6648, 0.167, 0.5877], ["C", 0.8329, 0.4997, 0.5886], ["C", 0.9987, 0.832, 0.589], ["C", 0.9997, 0.3331, 0.5888], ["Si", 0.1675, 0.6671, 0.547], ["Si", 0.3329, 0.9998, 0.5464], ["Si", 0.1659, 0.1666, 0.5469], ["Si", 0.334, 0.5007, 0.5475], ["Si", 0.4998, 0.8329, 0.5468], ["Si", 0.4988, 0.3335, 0.5468], ["Si", 0.6664, 0.6665, 0.5468], ["Si", 0.8334, 0.0006, 0.5471], ["Si", 0.6664, 0.1667, 0.5465], ["Si", 0.8334, 0.5001, 0.5468], ["Si", 0.9996, 0.8328, 0.5469], ["Si", 0.9999, 0.333, 0.5472], ["C", 0.1667, 0.5, 0.5329], ["C", 0.3333, 0.8333, 0.5329], ["C", 0.1667, 1.0, 0.5329], ["C", 0.3333, 0.3333, 0.5329], ["C", 0.5, 0.6667, 0.5329], ["C", 0.5, 0.1667, 0.5329], ["C", 0.6667, 0.5, 0.5329], ["C", 0.8333, 0.8333, 0.5329], ["C", 0.6667, 1.0, 0.5329], ["C", 0.8333, 0.3333, 0.5329], ["C", 0.0, 0.6667, 0.5329], ["C", 0.0, 0.1667, 0.5329], ["Si", 0.1667, 0.5, 0.4913], ["Si", 0.3333, 0.8333, 0.4913], ["Si", 0.1667, 1.0, 0.4913], ["Si", 0.3333, 0.3333, 0.4913], ["Si", 0.5, 0.6667, 0.4913], ["Si", 0.5, 0.1667, 0.4913], ["Si", 0.6667, 0.5, 0.4913], ["Si", 0.8333, 0.8333, 0.4913], ["Si", 0.6667, 1.0, 0.4913], ["Si", 0.8333, 0.3333, 0.4913], ["Si", 0.0, 0.6667, 0.4913], ["Si", 0.0, 0.1667, 0.4913], ["C", 0.1667, 0.6667, 0.4775], ["C", 0.3333, 0.0, 0.4775], ["C", 0.1667, 0.1667, 0.4775], ["C", 0.3333, 0.5, 0.4775], ["C", 0.5, 0.8333, 0.4775], ["C", 0.5, 0.3333, 0.4775], ["C", 0.6667, 0.6667, 0.4775], ["C", 0.8333, 0.0, 0.4775], ["C", 0.6667, 0.1667, 0.4775], ["C", 0.8333, 0.5, 0.4775], ["C", 0.0, 0.8333, 0.4775], ["C", 0.0, 0.3333, 0.4775], ["Si", 0.1667, 0.6667, 0.436], ["Si", 0.3333, 0.0, 0.436], ["Si", 0.1667, 0.1667, 0.436], ["Si", 0.3333, 0.5, 0.436], ["Si", 0.5, 0.8333, 0.436], ["Si", 0.5, 0.3333, 0.436], ["Si", 0.6667, 0.6667, 0.436], ["Si", 0.8333, 0.0, 0.436], ["Si", 0.6667, 0.1667, 0.436], ["Si", 0.8333, 0.5, 0.436], ["Si", 0.0, 0.8333, 0.436], ["Si", 0.0, 0.3333, 0.436], ["C", 1.0, 0.5, 0.4223], ["C", 0.1667, 0.8333, 0.4223], ["C", 0.0, 0.0, 0.4223], ["C", 0.1667, 0.3333, 0.4223], ["C", 0.3333, 0.6667, 0.4223], ["C", 0.3333, 0.1667, 0.4223], ["C", 0.5, 0.5, 0.4223], ["C", 0.6667, 0.8333, 0.4223], ["C", 0.5, 1.0, 0.4223], ["C", 0.6667, 0.3333, 0.4223], ["C", 0.8333, 0.6667, 0.4223], ["C", 0.8333, 0.1667, 0.4223], ["Si", 1.0, 0.5, 0.3807], ["Si", 0.1667, 0.8333, 0.3807], ["Si", 0.0, 0.0, 0.3807], ["Si", 0.1667, 0.3333, 0.3807], ["Si", 0.3333, 0.6667, 0.3807], ["Si", 0.3333, 0.1667, 0.3807], ["Si", 0.5, 0.5, 0.3807], ["Si", 0.6667, 0.8333, 0.3807], ["Si", 0.5, 1.0, 0.3807], ["Si", 0.6667, 0.3333, 0.3807], ["Si", 0.8333, 0.6667, 0.3807], ["Si", 0.8333, 0.1667, 0.3807], ["C", 0.1667, 0.6667, 0.3669], ["C", 0.3333, 0.0, 0.3669], ["C", 0.1667, 0.1667, 0.3669], ["C", 0.3333, 0.5, 0.3669], ["C", 0.5, 0.8333, 0.3669], ["C", 0.5, 0.3333, 0.3669], ["C", 0.6667, 0.6667, 0.3669], ["C", 0.8333, 0.0, 0.3669], ["C", 0.6667, 0.1667, 0.3669], ["C", 0.8333, 0.5, 0.3669], ["C", 0.0, 0.8333, 0.3669], ["C", 0.0, 0.3333, 0.3669], ["H", 0.1667, 0.6667, 0.3434], ["H", 0.3333, 0.0, 0.3434], ["H", 0.1667, 0.1667, 0.3434], ["H", 0.3333, 0.5, 0.3434], ["H", 0.5, 0.8333, 0.3434], ["H", 0.5, 0.3333, 0.3434], ["H", 0.6667, 0.6667, 0.3434], ["H", 0.8333, 0.0, 0.3434], ["H", 0.6667, 0.1667, 0.3434], ["H", 0.8333, 0.5, 0.3434], ["H", 0.0, 0.8333, 0.3434], ["H", 0.0, 0.3333, 0.3434], ["Si", 0.0056, 0.4996, 0.9988], ["Si", 0.1632, 0.8291, 0.0006], ["Si", 0.0011, 0.9988, 0.0007], ["Si", 0.1677, 0.3307, 0.0007], ["Si", 0.3355, 0.6715, 0.9991], ["Si", 0.3308, 0.1648, 0.9989], ["Si", 0.5016, 0.499, 0.9999], ["Si", 0.6631, 0.8298, 0.9993], ["Si", 0.5035, 0.0024, 0.9998], ["Si", 0.6662, 0.3287, 0.9991], ["Si", 0.8303, 0.6651, 0.0008], ["Si", 0.8335, 0.1679, 0.0004], ["C", 0.1675, 0.6653, 0.0137], ["C", 0.3327, 0.9981, 0.0126], ["C", 0.1664, 0.1653, 0.0144], ["C", 0.3344, 0.5015, 0.0124], ["C", 0.5005, 0.8342, 0.0137], ["C", 0.5001, 0.3315, 0.0129], ["C", 0.6659, 0.6658, 0.0142], ["C", 0.8323, 0.9985, 0.0125], ["C", 0.6677, 0.1663, 0.0146], ["C", 0.8355, 0.4989, 0.0118], ["C", 0.9981, 0.8312, 0.0143], ["C", 0.0017, 0.3334, 0.0137], ["Si", 0.1668, 0.6661, 0.0552], ["Si", 0.3333, 0.9997, 0.0547], ["Si", 0.1666, 0.1663, 0.0554], ["Si", 0.3336, 0.5005, 0.0548], ["Si", 0.5, 0.8334, 0.0551], ["Si", 0.4999, 0.3327, 0.0547], ["Si", 0.6664, 0.6666, 0.0554], ["Si", 0.8328, 0.9995, 0.0548], ["Si", 0.6666, 0.1664, 0.0554], ["Si", 0.8339, 0.4996, 0.0546], ["Si", 0.9996, 0.8329, 0.0555], ["Si", 0.0002, 0.3336, 0.0552], ["C", 0.1667, 0.5, 0.069], ["C", 0.3333, 0.8333, 0.069], ["C", 0.1667, 1.0, 0.069], ["C", 0.3333, 0.3333, 0.069], ["C", 0.5, 0.6667, 0.069], ["C", 0.5, 0.1667, 0.069], ["C", 0.6667, 0.5, 0.069], ["C", 0.8333, 0.8333, 0.069], ["C", 0.6667, 1.0, 0.069], ["C", 0.8333, 0.3333, 0.069], ["C", 0.0, 0.6667, 0.069], ["C", 0.0, 0.1667, 0.069], ["Si", 0.1667, 0.5, 0.1106], ["Si", 0.3333, 0.8333, 0.1106], ["Si", 0.1667, 1.0, 0.1106], ["Si", 0.3333, 0.3333, 0.1106], ["Si", 0.5, 0.6667, 0.1106], ["Si", 0.5, 0.1667, 0.1106], ["Si", 0.6667, 0.5, 0.1106], ["Si", 0.8333, 0.8333, 0.1106], ["Si", 0.6667, 1.0, 0.1106], ["Si", 0.8333, 0.3333, 0.1106], ["Si", 0.0, 0.6667, 0.1106], ["Si", 0.0, 0.1667, 0.1106], ["C", 0.1667, 0.6667, 0.1245], ["C", 0.3333, 0.0, 0.1245], ["C", 0.1667, 0.1667, 0.1245], ["C", 0.3333, 0.5, 0.1245], ["C", 0.5, 0.8333, 0.1245], ["C", 0.5, 0.3333, 0.1245], ["C", 0.6667, 0.6667, 0.1245], ["C", 0.8333, 0.0, 0.1245], ["C", 0.6667, 0.1667, 0.1245], ["C", 0.8333, 0.5, 0.1245], ["C", 0.0, 0.8333, 0.1245], ["C", 0.0, 0.3333, 0.1245], ["Si", 0.1667, 0.6667, 0.1659], ["Si", 0.3333, 0.0, 0.1659], ["Si", 0.1667, 0.1667, 0.1659], ["Si", 0.3333, 0.5, 0.1659], ["Si", 0.5, 0.8333, 0.1659], ["Si", 0.5, 0.3333, 0.1659], ["Si", 0.6667, 0.6667, 0.1659], ["Si", 0.8333, 0.0, 0.1659], ["Si", 0.6667, 0.1667, 0.1659], ["Si", 0.8333, 0.5, 0.1659], ["Si", 0.0, 0.8333, 0.1659], ["Si", 0.0, 0.3333, 0.1659], ["C", 1.0, 0.5, 0.1796], ["C", 0.1667, 0.8333, 0.1796], ["C", 0.0, 0.0, 0.1796], ["C", 0.1667, 0.3333, 0.1796], ["C", 0.3333, 0.6667, 0.1796], ["C", 0.3333, 0.1667, 0.1796], ["C", 0.5, 0.5, 0.1796], ["C", 0.6667, 0.8333, 0.1796], ["C", 0.5, 1.0, 0.1796], ["C", 0.6667, 0.3333, 0.1796], ["C", 0.8333, 0.6667, 0.1796], ["C", 0.8333, 0.1667, 0.1796], ["Si", 1.0, 0.5, 0.2212], ["Si", 0.1667, 0.8333, 0.2212], ["Si", 0.0, 0.0, 0.2212], ["Si", 0.1667, 0.3333, 0.2212], ["Si", 0.3333, 0.6667, 0.2212], ["Si", 0.3333, 0.1667, 0.2212], ["Si", 0.5, 0.5, 0.2212], ["Si", 0.6667, 0.8333, 0.2212], ["Si", 0.5, 1.0, 0.2212], ["Si", 0.6667, 0.3333, 0.2212], ["Si", 0.8333, 0.6667, 0.2212], ["Si", 0.8333, 0.1667, 0.2212], ["C", 0.1667, 0.6667, 0.2351], ["C", 0.3333, 0.0, 0.2351], ["C", 0.1667, 0.1667, 0.2351], ["C", 0.3333, 0.5, 0.2351], ["C", 0.5, 0.8333, 0.2351], ["C", 0.5, 0.3333, 0.2351], ["C", 0.6667, 0.6667, 0.2351], ["C", 0.8333, 0.0, 0.2351], ["C", 0.6667, 0.1667, 0.2351], ["C", 0.8333, 0.5, 0.2351], ["C", 0.0, 0.8333, 0.2351], ["C", 0.0, 0.3333, 0.2351], ["H", 0.1667, 0.6667, 0.2586], ["H", 0.3333, 0.0, 0.2586], ["H", 0.1667, 0.1667, 0.2586], ["H", 0.3333, 0.5, 0.2586], ["H", 0.5, 0.8333, 0.2586], ["H", 0.5, 0.3333, 0.2586], ["H", 0.6667, 0.6667, 0.2586], ["H", 0.8333, 0.0, 0.2586], ["H", 0.6667, 0.1667, 0.2586], ["H", 0.8333, 0.5, 0.2586], ["H", 0.0, 0.8333, 0.2586], ["H", 0.0, 0.3333, 0.2586], ["Ta", 0.4757, 0.2975, 0.8896], ["O", 0.1301, 0.9963, 0.916], ["O", 0.5994, 0.5056, 0.9046], ["O", 0.5234, 0.5137, 0.6401], ["Ga", 0.829, 0.2294, 0.7772], ["Ga", 0.467, 0.4886, 0.7218], ["O", 0.5483, 0.7261, 0.9128], ["O", 0.3171, 0.1615, 0.9637], ["Ta", 0.6486, 0.8368, 0.7689], ["O", 0.1928, 0.1876, 0.6882], ["O", 0.6428, 0.811, 0.9633], ["O", 0.3311, 0.8129, 0.9123], ["O", 0.6883, 0.2506, 0.7988], ["O", 0.5189, 0.8411, 0.7441], ["Ga", 0.3381, 0.6922, 0.8026], ["O", 0.934, 0.3213, 0.8575], ["O", 0.462, 0.8381, 0.6859], ["O", 0.5954, 0.4515, 0.7002], ["O", 0.314, 0.3666, 0.7443], ["Ga", 0.1929, 0.1815, 0.9386], ["O", 0.1613, 0.3181, 0.9644], ["O", 0.0325, 0.4984, 0.9618], ["O", 0.274, 0.9566, 0.6898], ["O", 0.7435, 0.0309, 0.7809], ["Ta", 0.2131, 0.1492, 0.8289], ["O", 0.2516, 0.5618, 0.7723], ["O", 0.1793, 0.9895, 0.8552], ["Ga", 0.6503, 0.164, 0.6537], ["O", 0.1347, 0.6769, 0.6911], ["Ga", 0.0149, 0.3249, 0.9421], ["Ta", 0.7883, 0.6316, 0.8273], ["O", 0.1815, 0.5354, 0.9072], ["O", 0.3462, 0.6841, 0.64], ["O", 0.7986, 0.0024, 0.8728], ["O", 0.4622, 0.0492, 0.7444], ["O", 0.0114, 0.9907, 0.9645], ["Ga", 0.6679, 0.4801, 0.6616], ["O", 0.2167, 0.5656, 0.8363], ["O", 0.0797, 0.0316, 0.8005], ["O", 0.8235, 0.7901, 0.9163], ["O", 0.6689, 0.8264, 0.6382], ["O", 0.6698, 0.3134, 0.9637], ["Ta", 0.5541, 0.301, 0.7906], ["Ga", 0.9991, 0.4979, 0.6757], ["Ga", 0.0116, 0.4595, 0.8294], ["O", 0.6047, 0.3747, 0.754], ["O", 0.0421, 0.3607, 0.6918], ["Ga", 0.7668, 0.7256, 0.7224], ["O", 0.2556, 0.3226, 0.8057], ["O", 0.8117, 0.442, 0.6836], ["O", 0.7491, 0.0545, 0.7129], ["O", 0.3002, 0.8359, 0.7986], ["O", 0.3633, 0.1331, 0.795], ["O", 0.6171, 0.4707, 0.814], ["Ga", 0.8365, 0.8263, 0.6587], ["O", 0.4761, 0.758, 0.8616], ["Ta", 0.1834, 0.3664, 0.7719], ["Ta", 0.2867, 0.6617, 0.8752], ["Ta", 0.5502, 0.9964, 0.7143], ["O", 0.0499, 0.2005, 0.9164], ["Ta", 0.9881, 0.8295, 0.9381], ["O", 0.0965, 0.1871, 0.8554], ["O", 0.9179, 0.5661, 0.8331], ["O", 0.8127, 0.1713, 0.6388], ["O", 0.524, 0.0118, 0.9638], ["O", 0.3379, 0.6962, 0.9627], ["O", 0.9988, 0.3586, 0.7961], ["O", 0.7372, 0.7159, 0.8569], ["O", 0.5997, 0.643, 0.7449], ["Ta", 0.1785, 0.0327, 0.6675], ["Ga", 0.7429, 0.4272, 0.7226], ["O", 0.8197, 0.6578, 0.6394], ["Ta", 0.6887, 0.1911, 0.9328], ["Ga", 0.316, 0.9612, 0.7712], ["Ga", 0.9108, 0.2319, 0.7187], ["O", 0.6385, 0.2861, 0.9045], ["O", 0.9936, 0.8706, 0.687], ["Ga", 0.9912, 0.8983, 0.7717], ["O", 0.8221, 0.6753, 0.9639], ["O", 0.8411, 0.1868, 0.9643], ["Ga", 0.507, 0.6932, 0.6656], ["O", 0.3308, 0.292, 0.9107], ["O", 0.8223, 0.3181, 0.7401], ["O", 0.0575, 0.732, 0.9133], ["O", 0.5868, 0.1563, 0.6904], ["O", 0.5159, 0.5115, 0.9639], ["O", 0.9981, 0.9865, 0.6388], ["O", 0.8786, 0.6395, 0.7274], ["Ta", 0.9498, 0.1855, 0.8796], ["O", 0.1338, 0.8017, 0.9647], ["O", 0.3107, 0.1475, 0.6373], ["Ta", 0.6395, 0.6396, 0.9342], ["Ga", 0.5023, 0.8523, 0.9385], ["O", 0.65, 0.3271, 0.6368], ["Ga", 0.069, 0.781, 0.7132], ["Ta", 0.2239, 0.9194, 0.8892], ["O", 0.1768, 0.847, 0.6383], ["Ga", 0.657, 0.8131, 0.8761], ["O", 0.8738, 0.2825, 0.9131], ["O", 0.1328, 0.8838, 0.7501], ["O", 0.377, 0.5279, 0.6896], ["O", 0.493, 0.0033, 0.6368], ["O", 0.6269, 0.0125, 0.9157], ["O", 0.0118, 0.2269, 0.7509], ["Ga", 0.2945, 0.8105, 0.6648], ["O", 0.1714, 0.3361, 0.6382], ["O", 0.8517, 0.7522, 0.7957], ["O", 0.5306, 0.7375, 0.8008], ["O", 0.8456, 0.8851, 0.7479], ["Ga", 0.2087, 0.3623, 0.6767], ["O", 0.6922, 0.7413, 0.6869], ["O", 0.4103, 0.2696, 0.8501], ["Ga", 0.1746, 0.6645, 0.9375], ["O", 0.3974, 0.0853, 0.8936], ["O", 0.2059, 0.7695, 0.8627], ["O", 0.0161, 0.5126, 0.637]]}, "definitions": "The barrier for holes is the channel's valence edge less the insulator's, and that for electrons is the insulator's conduction edge less the channel's. By our own rule, the glass's valence edge passes over one filled level for every 20 anions, which in oxides usually puts it 0.2 to 0.7 eV under the highest, and with nitrogen can put it further. Its conduction edge passes over up to as many empty levels that are spread over fewer than ten atoms.", "run_times": ["r²SCAN and HSE06 on the channel's crystal (8 atoms): 8 s on 16 vCPUs (Intel Xeon).", "melt, quench and vibrations of the glass with PET-MAD, 6 runs (110 atoms): 1,133 to 1,298 s each on 4 vCPUs (Intel Xeon).", "r²SCAN relaxation of the glass in the DFT code, 6 runs (110 atoms): 248 to 396 s each on 16 vCPUs (AMD EPYC, Intel Xeon).", "levels of the glass in the DFT code, once with HSE06 and twice with dielectric-dependent PBE0, 6 runs (110 atoms): 344 to 570 s each on 16 vCPUs (AMD EPYC).", "melt and quench of the insulator on the channel with PET-MAD, 10 runs (284 atoms): 977 to 1,609 s each on 16 vCPUs (AMD EPYC, Intel Xeon).", "r²SCAN relaxation of the stack in the DFT code, 10 runs (380 atoms): 268 to 787 s each on 16 vCPUs (Intel Xeon)."]}